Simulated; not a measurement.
{"formula": "Sr5Mo2N7", "space_group": "P-1", "property": "point defect", "of": {"defect": "O on N's site", "site": ["N", "2i", 0.4672, 0.3465, 0.4223]}, "method": {"name": "r²SCAN supercell at one k-point, searched from several starting structures in PBEsol, relaxed in VASP, given its energies by single points in our DFT code, corrected for its size, and set against HSE06's band edges", "program": "VASP 6.6.1 for the supercells' structures, with our DFT code for their energies, our DFT code for the band edges and the permittivity, and pydefect 0.10.1 for the correction", "known_error": "Twenty donors' levels were 0.15 eV from measured ones on average, but the seven deeper than 0.1 eV were 0.4 off and the worst 1.4; formation energies were 0.5 eV off for Schottky and Frenkel pairs, nearly all in halides, and a like calculation of neutral oxygen vacancies was 0.8 eV off. All those tests but the oxygen vacancies' had VASP's energies for the supercells, and not our DFT code's. The cells weren't relaxed again in our DFT code, which would usually change the energies only slightly. A capture's relaxation and emission peak are more sensitive to that."}, "notes": ["Only the nearest neighbours are listed, so longer bonds may be left out.", "The remaining notes are on the crystal's structure and ground state.", "The gap in r²SCAN is typically 20 to 30% too narrow, by our tests."], "values": {"host_band_gap_eV": 2.09, "stable_charges": [1, 0], "further_charges_may_be_stable": true, "transition_levels": [{"charges": "+1/0", "above_valence_band_eV": 1.53, "below_conduction_band_eV": 0.56, "kind": "electron localised at the defect"}], "formation_energy_with_fermi_level_at_valence_band_top_eV": {"+1": -0.35, "0": 1.18, "-1": 3.65}, "formation_energy_with_fermi_level_in_mid_gap_eV": 0.69, "growth_for_these_energies": {"favours_the_defect": "most", "chemical_potentials_from_elements_at_0_K_eV": {"O": -4.5, "N": -1.18}, "in_equilibrium_with": ["elemental Mo", "solid Sr₂Mo₆N₉ from our own calculations", "solid SrO from the Materials Project"]}, "unpaired_electrons": {"+1": 0, "0": 1}, "capture_of_a_carrier": {"charge_before": 0, "captures": "hole", "zero_phonon_line_eV": 1.53, "relaxation_energy_eV": 0.64, "mean_phonon_energy_meV": 70, "huang_rhys_factor": 9.2, "classical_barrier_to_nonradiative_capture_eV": 0.3, "emission_peak_if_radiative_eV": 0.89, "emission_width_at_300_K_eV": 0.54}}, "structure": {"cell": {"a": 6.453, "b": 9.26, "c": 9.316, "alpha": 64.71, "beta": 83.38, "gamma": 89.38}, "sites": [["Sr", "2i", 0.0959, 0.2087, 0.4241], ["Sr", "2i", 0.2057, 0.4158, 0.6483], ["Sr", "2i", 0.237, 0.0115, 0.0595], ["Sr", "2i", 0.3473, 0.5904, 0.1746], ["Sr", "2i", 0.3972, 0.845, 0.7383], ["Mo", "2i", 0.0783, 0.3563, 0.0252], ["Mo", "2i", 0.3802, 0.785, 0.4134], ["N", "2i", 0.0318, 0.5518, 0.8234], ["N", "2i", 0.0892, 0.8082, 0.9645], ["N", "2i", 0.15, 0.6729, 0.3989], ["N", "2i", 0.2694, 0.9491, 0.4584], ["N", "2i", 0.3476, 0.2991, 0.0514], ["N", "2i", 0.451, 0.1359, 0.783], ["N", "2i", 0.4672, 0.3465, 0.4223]], "relaxed_in": "r²SCAN", "starting_structure": "a measured one from the Crystallography Open Database"}, "ground_state": {"method": "r²SCAN", "program": "our DFT code", "energy_above_hull_meV_per_atom": 0, "magnetic_order": "none"}, "notes_on_the_results": {"notes": ["Charges from +1 to −1 were calculated, in a supercell of 56 atoms whose images lie 9.9 Å apart. There, at one mean-value k-point, away from Γ, VASP relaxed twelve defect structures with PBEsol, and then, with r²SCAN, the best at each charge that the defect held. A relaxation stops, often at its first step in the second functional, once it is predicted to gain under 4 meV more in the first or 8 meV in the second, and that gain is counted. One that runs out of steps may have up to 50 meV left. The size correction (after Kumagai and Oba) uses a static permittivity of 12.0 to 18.0 by axis. Of three sites it is on the one that is lowest at a charge of +1, by 0.32 and 0.70 eV in PBEsol. Its other charges were started only there, and on another site its levels may differ. Of the seven sites that N has, only three were calculated.", "Aligned by the mean electrostatic potential, HSE06's valence-band top lies 0.43 eV below r²SCAN's, and its conduction-band bottom 0.24 eV above r²SCAN's, whose gap is 1.42 eV with the supercell's settings. Unless it is said below, a deep level stays put while those edges move, so its depth changes by that edge's shift.", "The formation energies and levels are from single points in our DFT code with r²SCAN, at the same k-point, on the structures that VASP relaxed: the perfect cell's and the defect's at charges of +1 and −1, and also as the trapped electron distorts it. The elements' energies are our DFT code's too, as the chemical potentials are. The structures, the spins, the orbitals that decide which states count and the relaxation that follows a capture are VASP's. So are r²SCAN's own gap and band edges above, and the energy by which the perfect crystal traps a carrier, which therefore compares only roughly with the energies here.", "At the level (+1/0) the electron is localised on a single Mo (one with 3 N and 1 O neighbours). Its energy is taken from the orbital that it fills, in the distorted cell with that orbital empty, since r²SCAN would spread it out, and moves with the conduction-band bottom from r²SCAN to HSE06. It isn't known whether the defect can turn negative, since no starting structure put a second electron into the first one's distortion.", "At a charge of +1, it has 1 Mo at 1.93 Å, where N had 1 Mo at 1.88 Å. At a charge of 0 the defect has the localised electron. 61% of its orbital is on one Mo, with 6% on one N nearby. The Mo's 3 bonds to N, of 1.83 Å, lengthen by 0.04 Å, and its bond to O, of 1.93 Å, lengthens by 0.08 Å.", "At a charge of −1 it or the atoms near it can rearrange, but the best such structure that was found misses being stable by 0.38 eV where it comes nearest: it has 4 Sr at 2.31 to 2.56 Å, where N had 1 Mo at 1.88 Å (of which 1 Mo is now 3.20 Å away), and lies 0.7 Å off the site.", "At a charge of 0 the defect can capture a hole from the valence-band top, which frees 1.53 eV. The atoms then move, by 2.1 amu^½ Å in mass-weighted distance, and give 0.64 eV to phonons, so the emission peaks at 0.89 eV. Of that relaxation, 0.21 eV is the correction for the cell's size, mostly for the ions' polarisation beyond it. The motion and its forces are only those within the cell. By the forces that set off that motion, the phonons' mean energy is 70 meV, and so the Huang–Rhys factor is 9.2. That makes the band 0.50 eV wide at half its height in the cold, and 0.54 eV at 300 K. The two states' parabolas cross 0.30 eV up, which is the classical barrier to capture without light. Any error in HSE06's gap passes into these energies. Stiff modes rule the phonons' mean energy, so the Huang–Rhys factor is a lower bound. The hole is taken from its band's edge, though by this method it first traps itself in this crystal, by 0.34 eV, which would lower the zero-phonon line by as much. In our tests in GaN, this method's emission peaks were 0.15 to 0.9 eV too low.", "N₂ and O₂ are taken as no richer than at 1000 K and 1 bar, and all else is at 0 K. With the Fermi level less than 0.35 eV above the valence-band top its energy is below zero, so it would form until it had pushed the Fermi level back."]}, "run_times": {"this_property": ["Our DFT code, r²SCAN single point (28 atoms, 24 k-points): 8 s on 16 vCPUs (AMD EPYC).", "Our DFT code, HSE06 single point with band energies (28 atoms, 36 k-points, bands at 2 k-points): 4.9 min on 32 vCPUs (AMD EPYC).", "Our DFT code, r²SCAN single point with band energies (28 atoms, 48 k-points, bands at 4 k-points): 15 s on 16 vCPUs (AMD EPYC).", "Our DFT code, r²SCAN DFPT Γ-point phonons, permittivity and Born charges with their ground state (28 atoms, 48 k-points, further k-points of its own for the field's response): 3.7 min on 16 vCPUs (AMD EPYC).", "pydefect, finite-size charge corrections, 21 runs: 2 to 3 s each on 4 vCPUs (AMD EPYC), summing to 48 s.", "Our DFT code, r²SCAN single point, 4 runs (56 atoms, 1 k-point): from 21 s to 24 s (charged cell) on 4 vCPUs (Intel Xeon), summing to 91 s.", "Our DFT code, r²SCAN single point with band energies (28 atoms, 48 k-points, bands at 12 k-points): 57 s on 4 vCPUs (Intel Xeon).", "Its runs, timed or not, include those on the perfect crystal, and any on an element, but not those behind its hull of competing phases."]}}